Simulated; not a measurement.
{"formula": "LaMo2Ge2C", "space_group": "P4/mmm", "property": "relaxed structure and formation energy", "method": {"name": "r²SCAN", "program": "dft", "known_error": "On alloys and other crystals with few anions or none in our tests, it missed measured formation enthalpies by 0.05 eV per atom and volumes by 1.5% on average. Its competing phases and elements may have used any of our builds. Put on one zero, their energies agreed within 0.13 meV per atom in nine of ten, but about one magnetic run in fifty ended in another state."}, "notes": ["A learned potential took the relaxation's first steps, and DFT finished it. No distortion of lower symmetry was looked for, except any that an order of spins or orbitals brings, so the crystal may be unstable against one.", "The hull is built from a list of measured and predicted phases of these elements, in the same method. Most of those were relaxed by a learned potential and then loosely by DFT, which in a few left the potential's cell as it was.", "In our tests the cohesive energies of 22 transition metals missed by 0.4 eV per atom on average, and a compound carries its elements' errors in proportion.", "The states at the Fermi level are averaged over about 0.1 eV.", "Our list of phases has no other structure of this formula, so none was compared."], "values": {"formation_energy_eV_per_atom": -0.457, "energy_above_hull_meV_per_atom": 11, "cohesive_energy_eV_per_atom": 5.55, "band_gap_eV": 0.0, "states_at_fermi_level_per_eV_per_atom": 0.47, "unenhanced_sommerfeld_coefficient_mJ_per_K2_per_mol_of_atoms": 1.12, "density_g_per_cm3": 7.95, "volume_Å3_per_atom": 17.0, "magnetic_order": "none", "dimensions_of_bonding": 3, "is_polar": false, "nearest_neighbours_Å": {"Mo–C": 2.13, "Ge–Ge": 2.51, "La–C": 2.81}, "neighbours": {"La": "2 C at 2.81 Å (180° apart), 8 Ge at 3.26 Å and 8 Mo at 3.53 Å", "Mo": "2 C at 2.13 Å (180° apart), 4 Ge at 2.64 Å, 4 Mo at 3.01 Å and 4 La at 3.53 Å", "Ge": "1 Ge at 2.51 Å, 4 Mo at 2.64 Å and 4 La at 3.26 Å [1 more Ge at 3.12 Å]", "C": "4 Mo at 2.13 Å and 2 La at 2.81 Å [CMo₄La₂ octahedron]"}, "lowest_mixture_of_other_formulas": [{"formula": "La3Ge5", "space_group": "Fdd2", "share_of_atoms": 0.444, "formation_energy_eV_per_atom": -0.855, "structure_is_from": "the Materials Project"}, {"formula": "MoC", "space_group": "P-6m2", "share_of_atoms": 0.333, "formation_energy_eV_per_atom": -0.159, "structure_is_from": "the Materials Project"}, {"formula": "Mo3Ge", "space_group": "Pm-3n", "share_of_atoms": 0.222, "formation_energy_eV_per_atom": -0.155, "structure_is_from": "the Materials Project"}], "energy_above_that_mixture_meV_per_atom": 11}, "structure": {"cell": {"a": 4.257, "c": 5.628}, "sites": [["La", "1a", 0, 0, 0], ["Mo", "2e", 0, 0.5, 0.5], ["Ge", "2h", 0.5, 0.5, 0.2231], ["C", "1b", 0, 0, 0.5]], "relaxed_in": "r²SCAN", "before_relaxation": {"source": "a calculated one from the Alexandria database", "space_group": "P4/mmm", "cell": {"a": 4.272, "c": 5.652}, "sites": [["La", "1a", 0, 0, 0], ["Mo", "2e", 0, 0.5, 0.5], ["Ge", "2h", 0.5, 0.5, 0.2229], ["C", "1b", 0, 0, 0.5]]}}, "notes_on_the_results": {"notes": ["The formation energy is relative to double hcp La, bcc Mo, diamond Ge and graphite.", "The relaxed crystal is itself among the listed phases, one from Alexandria.", "No lower state came from starting with parallel or opposed spins."]}, "run_times": {"relaxation_and_ground_state": ["The learned potential PET-MAD, first guess at the structure, which DFT may not use (6 atoms): 11 s on 4 vCPUs (AMD EPYC).", "r²SCAN single point, 11 runs: from 7 s (6 atoms, 96 k-points, spin-polarised) to 21 s (12 atoms, 144 k-points, spin-polarised, light settings) on 4 vCPUs (AMD EPYC), summing to 2.5 min.", "r²SCAN relaxation (6 atoms, 392 k-points, 6 steps): 14 s on 4 vCPUs (AMD EPYC).", "r²SCAN single point with band energies (6 atoms, 567 k-points, bands at 207 k-points): 17 s on 4 vCPUs (AMD EPYC).", "Together these used 13 vCPU-minutes."]}}